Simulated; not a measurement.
{"formula": "CsCrP2Se5S2", "space_group": "C2", "property": "electric field gradients and quadrupole couplings", "method": {"name": "r²SCAN+rVV10", "program": "dft", "known_error": "In our tests on 74 crystals, none a known magnet or with a U, 83 quadrupole couplings lay typically 10% from the measured ones, but small ones can be far off, and in four salts with nearly degenerate d orbitals Fe's Mössbauer splittings were mostly 1.6 to 3 times too large."}, "notes": ["The gradients are for atoms at rest. Vzz is the tensor's principal value of largest size. A coupling is the size of eQVzz/h, for the isotope's tabulated quadrupole moment Q (Stone, IAEA, INDC(NDS)-0833, 2021). A site's number counts its element's sites in the structure's order.", "The gradients are those of the magnetic state, whose order, uneven filling of the orbitals or slight distortion can give a site a gradient or an asymmetry that the structure's symmetry forbids. Where it makes a site's atoms differ, the largest is given. An NQR line leaves out the hyperfine field of that order, which would split it.", "The remaining notes are on the crystal's structure and ground state.", "Without a U, the gap in r²SCAN+rVV10 of a compound with moments on an open d shell can be several times too narrow.", "r²SCAN+rVV10 can choose the wrong magnetic order, or give one to a crystal that really has none."], "caution": "Some of these results are doubtful; see the notes after them.", "structure": {"cell": {"a": 9.039, "b": 9.729, "c": 6.946, "beta": 99.29}, "sites": [["Cs", "2a", 0, 0, 0], ["Cr", "2b", 0, 0.5807, 0.5], ["P", "4c", 0.2013, 0.2395, 0.5767], ["Se", "2b", 0, 0.0944, 0.5], ["Se", "4c", 0.1472, 0.6118, 0.2197], ["Se", "4c", 0.1824, 0.7581, 0.6749], ["S", "4c", 0.1452, 0.4115, 0.7099]], "relaxed_in": "r²SCAN+rVV10", "starting_structure": "a calculated one from the Open Quantum Materials Database"}, "values": {"sites": {"Cs": {"Vzz_1e21_V_per_m2": 6.0, "asymmetry": 0.92, "isotope": "133Cs", "quadrupole_coupling_size_MHz": 0.498, "highest_NQR_line_MHz": 0.097}, "Cr": {"Vzz_1e21_V_per_m2": 0.183, "asymmetry": 0.17, "isotope": "53Cr", "quadrupole_coupling_size_MHz": 0.664, "highest_NQR_line_MHz": 0.333}, "P": {"Vzz_1e21_V_per_m2": 2.36, "asymmetry": 0.3}, "Se1": {"Vzz_1e21_V_per_m2": -48.3, "asymmetry": 0.48}, "Se2": {"Vzz_1e21_V_per_m2": 42.4, "asymmetry": 0.46}, "Se3": {"Vzz_1e21_V_per_m2": 43.9, "asymmetry": 0.55}, "S": {"Vzz_1e21_V_per_m2": 18.2, "asymmetry": 0.39, "Vzz_axis": "towards a neighbouring P", "isotope": "33S", "quadrupole_coupling_size_MHz": 30.6, "highest_NQR_line_MHz": 15.7}}}, "ground_state": {"method": "r²SCAN+rVV10", "program": "dft", "energy_above_hull_meV_per_atom": 0, "magnetic_order": "antiferromagnetic"}, "notes_on_the_results": {"notes": ["By Löwdin's projections, S's p orbital along the axis of Vzz holds 1.16 electrons, and the two across it 1.70 each on average. These counts move charge from anions to cations, so they compare only between sites with like neighbours, and to about 0.03 electron. In our tests such counts followed large changes of a gradient, but not always those of about 10%.", "Where the asymmetry is near 1, Vzz's sign and axis say little."]}, "run_times": {"this_property": ["r²SCAN+rVV10 single point with electric field gradients (22 atoms, 64 k-points, spin-polarised): 2.2 min on 16 vCPUs (Intel Xeon).", "r²SCAN+rVV10 single point (22 atoms, 64 k-points, spin-polarised): 2.0 min on 16 vCPUs (Intel Xeon).", "Together these used 68 vCPU-minutes."]}}